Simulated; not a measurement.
{"material": "amorphous SiO₂/largely crystalline HfO₂ with an oxide layer of 50% Gd and 50% Sc, at 3.6×10¹⁴ cations/cm²", "family": "thinner and thicker dipole layers between amorphous silica and largely crystalline hafnia", "design": {"dopant": "Gd", "codopant": "Sc", "share": 50, "cations": 4}, "added_cations_1e14_per_cm2": {"Gd": 1.81, "Sc": 1.81}, "method": "Learned potentials made this structure. NEP89 quenched the two films, and PET-MAD relaxed them, and then, with every mass set to 25 u, melted the middle of the stack at 5000 K, held it at 3200 K for 4.5 ps, cooled it to 1400 K in 9 ps and then to 100 K, and relaxed it. r²SCAN in VASP at 420 eV (PAW, Γ point, dipole correction) then relaxed it for up to 12 steps, towards 0.12 eV/Å. Atoms tagged 0 stayed where the potentials put them, and those tagged 2 moved as one body. A threshold shift is the vacuum step of a blank, which is the same stack with a layer of HfO₂, less this stack's. The learned potential is poor for open 4f shells, so it melted Y in place of Gd, and only the DFT relaxation tells the two apart. There Gd is trivalent, with its 4f electrons held in the core, so their levels are left out of the gap. Our DFT code has no PAW file of Eu, Gd or Yb with 4f in the core, so VASP calculated these cells. The undoped ones are our DFT code's. The blank's layer has as many cations as this one. What HSE06 adds to the blank is taken from a blank with eight. No cell was tested for whether bonds still join the silica to the hafnia.", "check_against_measurements": "At this dose the method failed its check. With La, Al and Y, mean shifts from the blank were 0.165 V off, where predicting no shift gives 0.166, though the three came out in the measured order. From the stack with no layer, which wasn't the check's zero, they were 0.05 V off. The measured values were interpolated or scaled from other doses, and the other elements and quantities are unchecked at this one. Measured with Gd alone, in other stacks: about −0.35 V from a cap of unknown dose, though +0.11 V without the gate's silicon overlayer (Caraveo-Frescas et al., Applied Physics Letters, 2012). Measured with Sc alone, in other stacks: −0.05 V for a whole film of its oxide, with fixed charge taken out (Adachi et al., ECS Transactions 11(4), 157, 2007).", "limits": "There is no silicon channel, gate metal or fixed charge, and the layer was put at the interface by hand. The potentials have no explicit long-range electrostatics. PET-MAD's energies favour large dipoles more than r²SCAN's do, so it probably exaggerates differences between layers. The slab's free faces can set its gap. The melt's height is fixed by an assumed volume for each oxide, which the added thickness mostly repeats.", "note": "This is one small glass. Its step scatters from glass to glass by 0.6 to 1.2 V, depending on the layer, so only the mean of many is a prediction. A state's shares are of its weight inside VASP's PAW spheres, and another division would give other shares.", "zero_of_the_shifts": "The blank only adds HfO₂ to HfO₂, which should shift nothing, yet its vacuum step lies 0.21 ± 0.05 V from that of the stack with no layer, for an unknown cause. So the zero of these shifts is unsure by about that much, and those from the blank were mostly more negative than the measured ones. This layer's mean shift is negative from the blank and positive from the stack with no layer, so the calculation doesn't show which way it moves a threshold.", "threshold_shift_of_all_cells_V": {"mean": -0.132, "standard_error": 0.083, "cells": 128, "mean_from_the_stack_with_no_layer": 0.081}, "r2SCAN": {"vacuum_step_hafnia_less_silica_eV": -1.288, "slab_gap_eV": 4.057, "highest_filled_state_shares": {"O": 0.9, "Si": 0.0, "Hf": 0.08, "Sc": 0.0, "Gd": 0.02}, "lowest_empty_state_shares": {"O": 0.12, "Si": 0.0, "Hf": 0.86, "Sc": 0.01, "Gd": 0.0}, "threshold_shift_V": -0.959, "largest_force_left_eV_per_angstrom": 0.208, "dopants": {"Gd": {"effective_coordination_number": 6.49, "oxygen_bond_angstrom": 2.359, "share_of_its_oxygens_on_Si": 0.58, "share_of_its_oxygens_on_Hf": 0.83}, "Sc": {"effective_coordination_number": 5.6, "oxygen_bond_angstrom": 2.112, "share_of_its_oxygens_on_Si": 0.33, "share_of_its_oxygens_on_Hf": 0.83}}, "Si_O_Si_bridges": 40, "oxygens_on_one_Si": 18, "O_O_bonds": 0}, "structure_from_the_learned_potentials": {"cell_angstrom": [10.5, 10.5, 28.0], "elements": "O O O O Si Si O Si Si Si Si O O Si O O O O Si O O O Si O O O Si Si O Si Si Si Si O O O O Si O O O Si O Si O O O O Si O O O O O O Si Si O Si O O O O O Si O O O O Si O O Hf O O O O O O O O O O O O O O Hf O Hf O Hf O O Hf O O O O O Hf Hf O Hf O O O O O Hf O Hf Hf Hf O Hf O Hf O Hf O O O O O O Hf Hf Hf O Hf O O O Hf Hf Hf O O O O Hf Hf O O O Sc Gd O Gd O O O Sc", "tags": "1110011010111111010010010010010001010111011110111000001101001110101001011121111211222112221122121211212122222221122212121212111222121121211211121111111111", "positions_angstrom": [[1.307, 3.081, 10.745], [10.44, 4.502, 16.413], [0.403, 5.131, 13.524], [1.158, 9.436, 7.422], [10.282, 9.322, 8.228], [4.119, 6.77, 12.603], [3.071, 8.328, 16.971], [3.871, 9.848, 6.736], [7.2, 4.438, 11.594], [7.702, 5.45, 6.687], [3.918, 0.175, 9.623], [4.233, 6.593, 11.004], [8.119, 4.635, 12.885], [1.582, 4.618, 16.108], [1.175, 9.654, 12.174], [8.0, 3.593, 10.437], [6.388, 6.367, 6.488], [9.038, 9.645, 11.845], [8.786, 3.986, 9.08], [4.925, 8.612, 6.566], [10.23, 4.649, 9.396], [4.45, 1.598, 9.057], [5.206, 7.167, 7.249], [6.581, 10.158, 12.725], [5.641, 7.363, 8.814], [8.546, 9.056, 5.648], [1.906, 9.413, 17.72], [4.771, 2.083, 7.544], [7.656, 3.997, 5.953], [1.215, 4.541, 10.032], [1.164, 9.407, 5.81], [3.706, 4.853, 8.144], [9.131, 0.048, 6.051], [4.914, 4.868, 9.228], [3.899, 6.18, 7.209], [5.847, 3.655, 12.068], [9.299, 10.493, 7.681], [4.854, 3.918, 13.338], [4.857, 8.198, 12.87], [0.345, 7.519, 14.073], [9.624, 7.906, 7.767], [10.432, 8.984, 11.344], [0.432, 2.638, 18.8], [8.005, 9.422, 13.091], [4.974, 9.842, 10.588], [0.422, 7.996, 5.402], [2.653, 0.495, 10.581], [6.743, 5.855, 10.879], [5.449, 6.207, 9.978], [3.931, 3.467, 7.312], [6.352, 2.299, 7.412], [4.395, 0.877, 6.501], [0.125, 0.099, 5.344], [2.744, 9.601, 5.551], [1.487, 5.406, 11.424], [2.364, 0.255, 12.142], [9.46, 7.758, 6.132], [0.056, 7.401, 11.601], [7.792, 2.586, 6.758], [8.871, 6.288, 5.912], [4.801, 5.59, 13.494], [3.327, 3.545, 12.988], [2.192, 5.956, 15.536], [8.246, 1.367, 5.769], [5.14, 9.648, 12.199], [8.867, 2.793, 7.97], [10.149, 2.652, 13.709], [2.251, 5.004, 8.843], [7.91, 5.144, 8.293], [0.914, 6.494, 12.687], [3.472, 9.816, 8.324], [0.058, 9.361, 9.795], [1.795, 2.268, 17.406], [0.268, 6.252, 18.671], [1.476, 9.557, 22.653], [2.534, 7.044, 13.072], [2.568, 0.362, 17.181], [8.498, 2.768, 18.972], [1.817, 1.424, 13.096], [6.719, 6.059, 22.656], [8.451, 8.093, 16.933], [0.098, 1.201, 16.726], [1.791, 7.806, 20.836], [9.534, 9.562, 22.603], [9.53, 6.066, 22.61], [5.476, 0.384, 16.37], [3.08, 2.37, 19.077], [5.571, 0.809, 22.224], [4.321, 4.316, 20.643], [8.163, 6.062, 21.134], [8.283, 5.94, 15.452], [4.349, 7.848, 18.511], [4.321, 0.809, 20.638], [7.047, 4.311, 20.84], [1.366, 3.437, 12.711], [7.046, 0.81, 20.84], [5.592, 9.64, 18.749], [4.277, 6.069, 22.601], [8.225, 5.81, 18.732], [1.855, 3.11, 15.385], [5.575, 4.31, 22.227], [4.419, 0.861, 18.43], [7.045, 7.811, 20.842], [7.143, 6.003, 17.074], [1.794, 0.809, 20.836], [9.573, 0.81, 20.65], [9.533, 2.56, 22.605], [6.72, 9.561, 22.656], [1.792, 4.313, 20.83], [2.909, 9.558, 21.12], [4.278, 9.562, 22.593], [9.446, 1.076, 18.455], [9.892, 8.011, 18.465], [0.328, 0.808, 22.231], [9.572, 4.313, 20.651], [5.571, 7.81, 22.228], [7.849, 0.901, 17.152], [0.329, 4.309, 22.231], [7.925, 3.223, 15.737], [0.326, 7.808, 22.234], [7.797, 7.886, 13.477], [1.475, 6.055, 22.654], [3.023, 9.426, 19.043], [1.476, 2.562, 22.647], [0.705, 8.5, 16.701], [2.23, 4.303, 17.576], [6.293, 2.453, 16.554], [2.912, 6.06, 21.122], [8.161, 9.561, 21.132], [4.278, 2.561, 22.592], [9.939, 4.43, 18.593], [6.72, 2.56, 22.652], [3.697, 6.052, 18.935], [5.277, 2.922, 14.579], [8.163, 2.56, 21.13], [6.995, 9.615, 17.369], [2.91, 2.562, 21.118], [5.913, 7.563, 17.232], [5.771, 2.275, 18.534], [9.574, 7.807, 20.65], [0.558, 9.696, 18.712], [9.105, 4.202, 14.545], [2.004, 7.96, 15.173], [4.32, 7.809, 20.64], [5.832, 4.527, 17.162], [3.897, 0.056, 12.816], [9.047, 7.75, 14.96], [3.652, 1.231, 14.961], [2.108, 9.937, 14.774], [0.122, 0.708, 14.617], [8.413, 9.613, 18.963], [3.986, 2.365, 16.821], [8.811, 9.96, 14.432], [4.204, 4.092, 18.436]]}, "structure_after_r2SCAN": {"cell_angstrom": [10.5, 10.5, 28.0], "elements": "O O O O Si Si O Si Si Si Si O O Si O O O O Si O O O Si O O O Si Si O Si Si Si Si O O O O Si O O O Si O Si O O O O Si O O O O O O Si Si O Si O O O O O Si O O O O Si O O Hf O O O O O O O O O O O O O O Hf O Hf O Hf O O Hf O O O O O Hf Hf O Hf O O O O O Hf O Hf Hf Hf O Hf O Hf O Hf O O O O O O Hf Hf Hf O Hf O O O Hf Hf Hf O O O O Hf Hf O O O Sc Gd O Gd O O O Sc", "tags": "1110011010111111010010010010010001010111011110111000001101001110101001011121111211222112221122121211212122222221122212121212111222121121211211121111111111", "positions_angstrom": [[1.354, 3.156, 10.799], [10.483, 4.849, 16.262], [0.447, 5.333, 13.528], [1.158, 9.436, 7.422], [10.282, 9.322, 8.228], [4.09, 6.948, 12.545], [2.876, 8.634, 16.87], [3.871, 9.848, 6.736], [7.243, 4.56, 11.565], [7.702, 5.45, 6.687], [3.874, 0.192, 9.613], [4.238, 6.689, 10.968], [8.143, 4.829, 12.853], [1.61, 4.985, 15.922], [1.026, 9.85, 12.194], [8.016, 3.639, 10.454], [6.388, 6.367, 6.488], [8.931, 9.73, 11.723], [8.786, 3.986, 9.08], [4.925, 8.612, 6.566], [10.234, 4.638, 9.39], [4.45, 1.598, 9.057], [5.206, 7.167, 7.249], [6.524, 10.367, 12.669], [5.641, 7.363, 8.814], [8.546, 9.056, 5.648], [1.818, 9.822, 17.512], [4.771, 2.083, 7.544], [7.656, 3.997, 5.953], [1.216, 4.578, 10.032], [1.164, 9.407, 5.81], [3.706, 4.853, 8.144], [9.131, 0.048, 6.051], [4.9, 4.884, 9.25], [3.899, 6.18, 7.209], [5.868, 3.815, 12.021], [9.299, 10.493, 7.681], [4.898, 4.11, 13.287], [4.822, 8.366, 12.846], [0.319, 7.725, 13.965], [9.624, 7.906, 7.767], [10.364, 9.109, 11.309], [0.345, 3.074, 18.608], [7.934, 9.612, 13.002], [4.954, 9.879, 10.546], [0.422, 7.996, 5.402], [2.592, 0.485, 10.556], [6.778, 5.951, 10.83], [5.447, 6.237, 9.97], [3.931, 3.467, 7.312], [6.352, 2.299, 7.412], [4.395, 0.877, 6.501], [0.125, 0.099, 5.344], [2.744, 9.601, 5.551], [1.455, 5.497, 11.404], [2.307, 0.366, 12.143], [9.46, 7.758, 6.132], [0.023, 7.52, 11.526], [7.792, 2.586, 6.758], [8.871, 6.288, 5.912], [4.745, 5.758, 13.438], [3.405, 3.555, 13.019], [2.294, 6.294, 15.375], [8.246, 1.367, 5.769], [5.102, 9.807, 12.157], [8.867, 2.793, 7.97], [10.145, 2.878, 13.681], [2.251, 5.004, 8.843], [7.91, 5.144, 8.293], [0.902, 6.666, 12.623], [3.472, 9.816, 8.324], [0.076, 9.457, 9.774], [1.734, 2.662, 17.248], [0.161, 6.659, 18.409], [1.405, 9.975, 22.445], [2.5, 7.256, 12.932], [2.471, 0.753, 16.92], [8.406, 3.184, 18.764], [1.777, 1.606, 13.025], [6.647, 6.476, 22.448], [8.332, 8.439, 16.813], [0.035, 1.577, 16.607], [1.719, 8.224, 20.628], [9.462, 9.98, 22.395], [9.459, 6.484, 22.402], [5.426, 0.749, 16.277], [2.988, 2.732, 18.888], [5.5, 1.227, 22.016], [4.25, 4.734, 20.435], [8.092, 6.48, 20.926], [8.321, 6.231, 15.405], [4.263, 8.26, 18.334], [4.249, 1.227, 20.43], [6.975, 4.729, 20.632], [1.388, 3.611, 12.748], [6.974, 1.228, 20.632], [5.531, 10.02, 18.609], [4.205, 6.487, 22.393], [8.13, 6.228, 18.586], [1.862, 3.47, 15.2], [5.503, 4.728, 22.02], [4.351, 1.247, 18.257], [6.973, 8.229, 20.634], [7.072, 6.41, 16.92], [1.722, 1.227, 20.628], [9.502, 1.228, 20.442], [9.461, 2.978, 22.397], [6.648, 9.979, 22.448], [1.72, 4.731, 20.622], [2.837, 9.976, 20.912], [4.206, 9.979, 22.385], [9.359, 1.491, 18.28], [9.79, 8.405, 18.306], [0.257, 1.226, 22.023], [9.501, 4.731, 20.443], [5.499, 8.228, 22.02], [7.781, 1.258, 17.007], [0.258, 4.727, 22.023], [7.989, 3.59, 15.78], [0.255, 8.225, 22.026], [7.72, 8.098, 13.466], [1.404, 6.473, 22.446], [2.98, 9.901, 18.83], [1.404, 2.98, 22.439], [0.548, 9.0, 16.379], [2.23, 4.671, 17.396], [6.31, 2.827, 16.484], [2.84, 6.478, 20.914], [8.089, 9.978, 20.924], [4.207, 2.979, 22.384], [9.833, 4.822, 18.398], [6.648, 2.978, 22.444], [3.643, 6.468, 18.747], [5.423, 3.214, 14.548], [8.092, 2.978, 20.922], [6.901, 9.979, 17.224], [2.839, 2.98, 20.91], [5.812, 7.96, 17.063], [5.695, 2.658, 18.423], [9.502, 8.225, 20.442], [0.508, 10.026, 18.529], [9.141, 4.464, 14.514], [1.951, 8.258, 15.028], [4.249, 8.227, 20.432], [5.819, 4.899, 17.017], [3.895, 0.271, 12.717], [9.052, 8.052, 14.909], [3.659, 1.623, 14.791], [2.235, 10.143, 14.537], [0.112, 0.873, 14.542], [8.353, 10.017, 18.782], [3.944, 2.751, 16.689], [8.752, 10.215, 14.299], [4.164, 4.484, 18.247]]}, "run_times": ["melt and quench of 2 cells with the learned potential PET-MAD, 64 runs (154 atoms): 2,725 to 5,747 s each on 4 vCPUs (AMD EPYC, Intel Xeon).", "r²SCAN relaxation in VASP, 128 runs (154 atoms): 889 to 4,118 s each on 16 vCPUs (AMD EPYC, Intel Xeon).", "HSE06 single point in VASP, 4 runs (154 atoms): 1,072 to 1,148 s each on 16 vCPUs (AMD EPYC, Intel Xeon)."]}